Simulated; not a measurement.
{"formula": "CdCr2Se4", "space_group": "Fd-3m", "property": "orbital make-up of the electronic states", "method": {"name": "r²SCAN, with Löwdin's projections of the states", "program": "our DFT code", "known_error": "In our tests on 61 crystals, our DFT code and VASP agreed within 0.05 eV on a centre and 1 point on a share nine times in ten, but another choice of orbitals often changes a share by 10 to 60% of itself, and typically moves a centre by 0.1 eV, or by 0.3 for an early metal's d and 0.7 for a metal's p."}, "notes": ["Our DFT code projects the states on free atoms' orbitals, made orthogonal by Löwdin's method, and our own script averages over energy, so counts and shares are approximate.", "A shell's centre is the mean energy of the middle 80% of its filled states, over all its element's atoms, and its marks are the means around their 10% and 90% points. Its count includes its share of the bonds, so a formally empty shell has one too.", "In our tests against measurement (in arXiv:1505.05245 and arXiv:2007.11150), r²SCAN put the d states of Zn and Cd 1.6 to 3.2 eV too high.", "Energies are from the valence-band top, and states are counted down to −17 eV. A shell may have gaps between its marks, so its centre is a mean and needn't be a level. Weight in a distant band can pull a mark far out, and the centre too.", "The shares of the highest filled and the lowest empty state are means over any states that are degenerate with them. Those within 0.3 eV can differ, since a flatter band nearby can outweigh that state.", "The rest of the states lies in shells that aren't named, such as most elements' outer s, or in no orbital, as between the atoms. Most metals' empty p shells aren't projected on, so their neighbours' counts and shares take in part of that weight.", "These states are calculated without spin–orbit coupling, which would split Se 4p.", "The remaining notes are on the crystal's structure and ground state.", "r²SCAN can choose the wrong magnetic order, or give one to a crystal that really has none."], "caution": "The crystal's structure or ground state is in some doubt; see the notes after the results.", "values": {"filled_shells": {"Cd 4d": {"electrons_per_atom": 10.0, "centre_eV": -8.45, "lower_mark_eV": -8.6, "upper_mark_eV": -8.3}, "Cr 3d": {"electrons_per_atom": 4.7, "centre_eV": -2.1, "lower_mark_eV": -4.5, "upper_mark_eV": -1.0}, "Se 4p": {"electrons_per_atom": 4.8, "centre_eV": -2.71, "lower_mark_eV": -4.8, "upper_mark_eV": -0.9}}, "shares_within_0.3_eV_of_the_valence_band_top_percent": {"Se 4p": 84, "Cr 3d": 12, "Cd 4d": 1, "the rest": 3}, "shares_within_0.3_eV_of_the_conduction_band_bottom_percent": {"Cr 3d": 61, "Se 4p": 19, "the rest": 20}, "shares_of_the_highest_filled_state_percent": {"Se 4p": 96, "Cd 4d": 2, "the rest": 2}, "shares_of_the_lowest_empty_state_percent": {"Cr 3d": 67, "Se 4p": 13, "the rest": 20}, "other_spins_edge_below_the_valence_band_top_eV": 0.11, "other_spins_edge_above_the_conduction_band_bottom_eV": 0.09, "top_and_bottom_have_opposite_spins": false}, "structure": {"origin_choice": 2, "cell": {"a": 10.81}, "sites": [["Cd", "8a", 0.125, 0.125, 0.125], ["Cr", "16d", 0.5, 0.5, 0.5], ["Se", "32e", 0.2646, 0.2646, 0.2646]], "relaxed_in": "r²SCAN", "starting_structure": "a measured one from the Crystallography Open Database"}, "ground_state": {"method": "r²SCAN", "program": "our DFT code", "energy_above_hull_meV_per_atom": 0, "magnetic_order": "ferromagnetic"}, "notes_on_the_results": {"notes": ["The remaining notes are on the crystal's structure and ground state.", "Without a U, the gap in r²SCAN of a compound with moments on an open d shell can be several times too narrow."]}, "run_times": {"this_property": ["Our DFT code, r²SCAN single point with density of states (14 atoms, 5×5×5 k-mesh, 9×9×9 k-mesh for the density of states, spin-polarised): 26 s on 16 vCPUs (AMD EPYC)."]}}